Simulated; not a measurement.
{"formula": "MnCoGe", "space_group": "Pnma", "property": "relaxed structure and formation energy", "method": {"name": "r²SCAN", "program": "dft", "known_error": "On magnetic metals in our tests, it missed measured formation enthalpies by 0.08 eV per atom and volumes by 2% on average."}, "notes": ["A learned potential took the relaxation's first steps, and DFT finished it. No distortion of lower symmetry was looked for, except any that an order of spins or orbitals brings, so the crystal may be unstable against one.", "The hull is built from a list of measured and predicted phases of these elements, in the same method. Most of those were relaxed by a learned potential and then loosely by DFT, which in a few left the potential's cell as it was.", "In our tests the cohesive energies of 22 transition metals missed by 0.4 eV per atom on average, and a compound carries its elements' errors in proportion.", "The states at the Fermi level are averaged over about 0.1 eV.", "The formation energy is relative to antiferromagnetic δ-Mn (lower in r²SCAN than its usual form), ferromagnetic fcc Co (lower in r²SCAN than its usual form) and diamond Ge.", "A real form can lie above another if it is made at high pressure or temperature. DFT can also misrank two forms, as r²SCAN puts rutile above anatase, and hcp Co above bcc.", "r²SCAN puts the magnetic metals Cr, Fe and Co too low in energy beside many of their compounds, so one that has been made can seem unstable, most of all where that element is among its competing phases. In our tests, the formation energies of CoSb, Co₂P, Zr₂Co, HfCo₂, FeGe, FeSi and Cr₃Si lay about 0.1 to 0.2 eV per atom above measured ones, but those of Pt's alloys with Cr or Fe (CrPt₃, FePt, FePt₃ and Fe₃Pt) lay about as far below.", "r²SCAN can give a metal moments that are too large, or that the real one lacks, and can choose the wrong order.", "r²SCAN's large moments on Mn made several metals' volumes over 5% too large in our tests."], "values": {"formation_energy_eV_per_atom": -0.221, "energy_above_hull_meV_per_atom": 21, "cohesive_energy_eV_per_atom": 4.17, "band_gap_eV": 0.0, "states_at_fermi_level_per_eV_per_atom": 0.16, "unenhanced_sommerfeld_coefficient_mJ_per_K2_per_mol_of_atoms": 0.38, "density_g_per_cm3": 7.96, "volume_Å3_per_atom": 12.97, "magnetic_order": "ferromagnetic", "kind_of_order_is_decided_in_this_method": true, "net_moment_μB_per_formula_unit": 4.01, "dimensions_of_bonding": 3, "is_polar": false, "nearest_neighbours_Å": {"Co–Ge": 2.3, "Mn–Ge": 2.6}, "neighbours": {"Mn": "5 Ge (2 at 2.60, 1 at 2.63 and 2 at 2.64 Å), 6 Co at 2.65 to 2.86 Å and 2 Mn at 3.05 Å", "Co": "4 Ge (2 at 2.30, 1 at 2.32 and 1 at 2.34 Å), 6 Mn at 2.65 to 2.86 Å and 2 Co at 2.81 Å", "Ge": "4 Co (2 at 2.30, 1 at 2.32 and 1 at 2.34 Å) and 5 Mn (2 at 2.60, 1 at 2.63 and 2 at 2.64 Å)"}, "shortest_distances_of_other_pairs_Å": {"Ge–Ge": 3.47}, "lowest_mixture_of_other_formulas": [{"formula": "Co2MnGe", "space_group": "Fm-3m", "share_of_atoms": 0.667, "formation_energy_eV_per_atom": -0.272, "structure_is_from": "the Materials Project"}, {"formula": "Mn5Ge3", "space_group": "P6_3/mcm", "share_of_atoms": 0.267, "formation_energy_eV_per_atom": -0.193, "structure_is_from": "the Materials Project"}, {"formula": "Ge", "share_of_atoms": 0.067}], "energy_above_that_mixture_meV_per_atom": 12}, "measured": ["The measured magnetic order of its Mn atoms is ferromagnetic (quoted by Shen et al., Journal of the American Chemical Society, 2021).", "The measured net moment is 4.13 μB per formula unit (quoted by Wang et al., 2013).", "Another published value of the net moment is 3.86 μB per formula unit (quoted by Kalliecharan et al., arXiv:1910.00124, 2019).", "The measured Curie temperature is about 345 K (quoted by Wu et al., Scientific Reports, 2015).", "A real order can be non-collinear, or repeat over a longer distance than any of the few arrangements that are calculated.", "A measured moment includes the orbital part, which a calculation without spin–orbit coupling leaves out.", "Measured: net moment 1.38 μB/atom.", "Measured: saturation moment per atom 1.38 μB (TiNiSi type, approximate).", "Measured: saturation moment per atom 1.29 μB (TiNiSi type)."], "structure": {"cell": {"a": 5.903, "b": 3.827, "c": 6.891}, "sites": [["Mn", "4c", 0.0148, 0.25, 0.194], ["Co", "4c", 0.161, 0.25, 0.558], ["Ge", "4c", 0.2707, 0.25, 0.882]], "relaxed_in": "r²SCAN", "before_relaxation": {"source": "a calculated one from the Materials Project", "space_group": "Pnma", "cell": {"a": 5.904, "b": 3.824, "c": 6.901}, "sites": [["Mn", "4c", 0.0157, 0.25, 0.1932], ["Co", "4c", 0.1609, 0.25, 0.5583], ["Ge", "4c", 0.2708, 0.25, 0.8818]]}}, "notes_on_the_results": {"notes": ["The crystal lies 21 meV per atom above another structure of this formula, one built by analogy with a form of MnRhGe, in space group Ima2. That structure has a formation energy of −0.242 eV per atom and 12.9 Å³ per atom, and is listed with 18 atoms in its primitive cell. On its own mesh of k-points, that structure's gap is zero in r²SCAN (a full calculation may find another magnetic order).", "The relaxed crystal is itself among the listed phases, one from the Materials Project, and the Materials Project or the COD lists a sample in its space group.", "Its electrons could fill whole bands, but these overlap the next by at least 1.11 eV."]}, "run_times": {"relaxation_and_ground_state": ["r²SCAN single point (12 atoms, 60 k-points, spin-polarised): 41 s on 4 vCPUs (Intel Xeon).", "r²SCAN single point, 20 runs (spin-polarised): from 30 s (12 atoms, 280 k-points, light settings) to 8.6 min (24 atoms, 160 k-points, light settings) on 16 vCPUs, summing to 34 min.", "r²SCAN relaxation, 4 runs (spin-polarised): from 2.0 min (12 atoms, 240 k-points, 8 steps) to 6.3 min (24 atoms, 120 k-points, 7 steps) on 16 vCPUs, summing to 18 min.", "r²SCAN single point with band energies, 3 runs (12 atoms, 540 k-points, spin-polarised): from 59 s (bands at 7 k-points) to 1.8 min (bands at 256 k-points) on 16 vCPUs (AMD EPYC), summing to 3.9 min.", "Together these used 15 vCPU-hours."]}}